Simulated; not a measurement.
{"formula": "Sn2GeI6", "space_group": "P-31m", "property": "relaxed structure and formation energy", "method": {"name": "r²SCAN+rVV10", "program": "our DFT code", "known_error": "On layered crystals in our tests, it missed measured formation enthalpies by 0.08 eV per atom and volumes by 1.9% on average. Its competing phases and elements may have used any of our builds. Put on one zero, their energies agreed within 0.13 meV per atom in nine of ten, but about one magnetic run in fifty ended in another state."}, "notes": ["A learned potential took the relaxation's first steps, and DFT finished it. No distortion of lower symmetry was looked for, except any that an order of spins or orbitals brings, so the crystal may be unstable against one.", "The values with spin–orbit coupling rest on a further run, with no atom moved. All the others leave it out. In our tests on six compounds, our DFT code and VASP differed by 0.01 eV per atom on average in the coupling's effect on the formation energy.", "The hull is built from a list of measured and predicted phases of these elements, in the same method. Most of those were relaxed by a learned potential and then loosely by DFT, which in a few left the potential's cell as it was.", "Our list of phases has no other structure of this formula, so none was compared.", "The gap of a halide in r²SCAN+rVV10 is typically 25 to 35% too narrow, by our tests.", "With spin–orbit coupling a gap in r²SCAN+rVV10 is usually too narrow, so it needn't be nearer the real one than the gap without."], "values": {"formation_energy_eV_per_atom": -0.446, "energy_above_hull_meV_per_atom": 5, "cohesive_energy_eV_per_atom": 2.64, "band_gap_eV": 2.0, "gap_is_direct": true, "least_direct_gap_eV": 2.0, "density_g_per_cm3": 5.06, "volume_Å3_per_atom": 39.09, "magnetic_order": "none", "formation_energy_with_spin_orbit_eV_per_atom": -0.429, "band_gap_with_spin_orbit_eV": 1.84, "least_direct_gap_with_spin_orbit_eV": 1.84, "dimensions_of_bonding": 2, "is_polar": false, "nearest_neighbours_Å": {"Ge–I": 3.03, "Sn–I": 3.17}, "neighbours": {"Sn": "6 I at 3.17 Å [SnI₆ octahedron]", "Ge": "6 I at 3.03 Å [GeI₆ octahedron]", "I": "1 Ge at 3.03 Å and 2 Sn at 3.17 Å"}, "lowest_mixture_of_other_formulas": [{"formula": "SnI2", "space_group": "P3m1", "share_of_atoms": 0.667, "formation_energy_eV_per_atom": -0.523, "structure_is_by_analogy": true}, {"formula": "GeI2", "space_group": "P-3m1", "share_of_atoms": 0.333, "formation_energy_eV_per_atom": -0.309}], "energy_above_that_mixture_meV_per_atom": 5}, "structure": {"cell": {"a": 7.618, "c": 6.999}, "sites": [["Sn", "2c", "1/3", "2/3", 0], ["Ge", "1a", 0, 0, 0], ["I", "6k", 0.3176, 0, 0.2596]], "relaxed_in": "r²SCAN+rVV10", "before_relaxation": {"source": "a calculated one from the Alexandria database", "space_group": "P-31m", "cell": {"a": 7.772, "c": 7.648}, "sites": [["Sn", "2c", "1/3", "2/3", 0], ["Ge", "1a", 0, 0, 0], ["I", "6k", 0.3165, 0, 0.2361]]}}, "notes_on_the_results": {"notes": ["Through its 6 I, Sn shares edges with 3 Sn and 3 Ge. Through its 6 I, Ge shares edges with 6 Sn.", "The strongest bonds, judged by their lengths, form layers, and the shortest contact between those is I–I at 4.14 Å.", "The formation energy is relative to grey Sn, diamond Ge and solid I₂.", "No moments survive from a start with parallel spins.", "The band gap is direct, at A."]}, "run_times": {"relaxation_and_ground_state": ["The learned potential PET-MAD, first guess at the structure, which DFT may not use (9 atoms): 13 s on 4 vCPUs (Intel Xeon).", "Our DFT code, r²SCAN+rVV10 single point, 2 runs (9 atoms): 6 s (3×3×3 k-mesh) and 22 s (36 k-points, spin-polarised) on 4 vCPUs (Intel Xeon).", "Our DFT code, r²SCAN+rVV10 relaxation (9 atoms, 36 k-points, 7 steps): 19 s on 4 vCPUs (Intel Xeon).", "Our DFT code, r²SCAN+rVV10 relaxation (9 atoms, 150 k-points, 2 steps): 4 s on 16 vCPUs (AMD EPYC).", "Our DFT code, r²SCAN+rVV10 single point with band energies, 2 runs (9 atoms, 36 k-points): 14 s (bands at 8 k-points) and 26 s (bands at 38 k-points) on 4 vCPUs (Intel Xeon).", "Our DFT code, r²SCAN+rVV10+SOC single point with band energies, 2 runs (9 atoms, 3×3×3 k-mesh): 10 s (bands at 8 k-points) and 10 s (with a search for the band edges over many further k-points) on 16 vCPUs (Intel Xeon).", "Together these used 13 vCPU-minutes."]}}